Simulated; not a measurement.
{"subject": "a clean grain boundary", "material": "ZrO2 (monoclinic)", "boundary": "(100) twin boundary", "method": "Plane-wave PAW DFT in our DFT code, at 0 K, without vibrations or spin–orbit coupling. The cell is a periodic bicrystal of 96 atoms, with two equivalent boundaries about 20 Å apart. r²SCAN relaxed its atoms (to 0.01 eV/Å, from a shaken start in place of the program's test for saddles) and its third vector, with the other two held at r²SCAN's bulk lattice. The boundary's energy is the bicrystal's excess over the perfect crystal, on the same k-points in the plane. The work of separation is the energy to part one boundary into two faces in the same repeat, so it has no plastic work and no larger reconstruction. The faces are as the cut leaves them, and may keep part of the boundary. r²SCAN relaxed the faces on a coarser mesh, and their energy is on the bicrystal's. The values in HSE06 and PBEsol are single points on r²SCAN's structures, scaled evenly to each method's own bulk volume. The bicrystal's mesh has 16 k-points (12 in HSE06), a Gaussian smearing of 0.01 eV is extrapolated to none, and the smooth cutoff's middle is 540 eV in r²SCAN, 510 eV in HSE06 and 510 eV in PBEsol. The search for lower electronic states was on for these energies.", "search": "Potentials only proposed the structures. 5,232 trials, many with annealing, varied the grains' slide and the boundary's number of atoms, in repeats of up to 4 coincidence cells, at the crystal's own composition. Most ran on the learned potential NEP89, and the learned potential PET-MAD ranked the best. The first two searches, which were independent, ended on the same energy. No other form came close on the potential, and r²SCAN relaxed this one. The cut is the weakest that the potential found among 17 flat and wavy ones.", "lab_check": "Too few measurements could be compared to pass or fail our energies of oxides' boundaries. The mean error of r²SCAN was 0.83 J/m² for 2 loosely measured polycrystals, MgO and Al₂O₃ (45% of their size). Two or three ordered boundaries stood for each.", "our_tests": "These are of samples from all our crystals. Of 62 boundaries searched again, about three times as long and from other seeds, 4 fell by 3 to 5% in energy and no other by over 1%. In 30, grains 1.7 times as thick changed the energy by 1.3% on average (at most 6.5%), and the excess volume by 0.03 Å (10% of its mean). Relaxing 13 again, with no symmetry and the program's own tolerances and test for saddles, left 12 within 0.5%, while one grain of the other transformed. On six, VASP's r²SCAN was within 3% of our DFT code's in the work of separation, and in the energy within 4%, or 0.003 J/m² for a twin of 0.02.", "doubts": ["Its work of separation is an upper bound, as a larger repeat or a further search may find a weaker cut.", "Some of these results are doubtful; see the notes after them."], "geometry": {"relation": "The upper grain is the lower one turned by 180° about the boundary's normal.", "disorientation_deg": 180, "lower_grain's_directions": {"x": "[010]", "y": "[001]"}, "r²SCAN_lattice_constants_A": [5.153, 5.225, 5.33], "r²SCAN_beta_deg": 99.4, "space_group": "P2₁/c", "in_series": ["twins by 180° about the boundary's normal"]}, "boundary_energy_J_m2": {"r²SCAN": 0.066, "HSE06": 0.067, "PBEsol": 0.059}, "work_of_separation_J_m2": {"r²SCAN": 3.38, "HSE06": 3.19, "PBEsol": 3.15}, "agreement": "The methods agree on the sign of the boundary's energy, and span 12% of r²SCAN's value. The methods agree on the sign of the work of separation, and span 7% of r²SCAN's value.", "r²SCAN_form": {"about": "A bond joins unlike atoms within 2.83 Å, so any between like atoms go uncounted. An atom is disturbed if its nearest shells, of twelve or more atoms, lie, as a root mean square, over a tenth of the shortest bond from their places in either grain. A hole's radius is the distance from its middle to the nearest nucleus. Counts are for one boundary.", "excess_volume_A3_per_A2": 0.01, "repeat_in_coincidence_cells": 1, "repeat's_area_A2": 27.9, "the_boundary's_plane_is": "a glide plane", "disturbed_atoms_per_nm2": 14.4, "net_bonds_missing_per_nm2": 0.0, "bonds_cut_in_separation_per_nm2": 14.4, "shortest_distances_A": {"bicrystal": {"O–O": 2.54, "O–Zr": 2.05, "Zr–Zr": 3.33}, "bulk": {"O–O": 2.55, "O–Zr": 2.05, "Zr–Zr": 3.35}}, "roomiest_hole's_radius_A": {"bicrystal": 2.05, "bulk": 2.04}}, "r²SCAN_sites": {"about": "The 2 most disturbed of the boundary's unlike sites, and then the bulk's. The bulk's charges and moments are each element's mean.", "columns": ["element", "height_over_the_boundary_A", "in_each_repeat", "bonds", "shortest_bond_A", "mean_bond_A", "voronoi_volume_A3", "bader_charge_e"], "rows": [["O", 0.26, 4, 4, 2.2, 2.21, 12.5, -1.37], ["Zr", 1.14, 4, 7, 2.07, 2.16, 9.5, 2.69], ["Zr", "bulk", null, 7, 2.05, 2.16, 9.4, 2.69], ["O", "bulk", null, 4, 2.15, 2.21, 12.5, -1.34], ["O", "bulk", null, 3, 2.05, 2.09, 13.5, -1.34]]}, "band_edges_eV": {"about": "The bicrystal's levels are of its sampled k-points alone, which can miss their extremes by tenths of an eV, and a level within about 0.05 eV of an edge can't be told from it. The grains' edges are the perfect crystal's, aligned by the potentials at the atoms in their middles, and where the grains differ, the edge nearer to midgap is taken, and their offset alone narrows the cell's gap. A level beyond its edge, or a gap wider than the crystal's, comes from that sampling or the thin grains, and means only that no level was found in the gap there.", "r²SCAN": {"gap": 4.14, "the_perfect_crystal's_gap": 4.15, "highest_filled_level_over_the_valence_edge": 0.01, "lowest_empty_level_over_the_conduction_edge": 0.0}, "HSE06": {"gap": 5.23, "the_perfect_crystal's_gap": 5.24, "highest_filled_level_over_the_valence_edge": 0.01, "lowest_empty_level_over_the_conduction_edge": 0.0}, "PBEsol": {"gap": 3.63, "the_perfect_crystal's_gap": 3.59, "highest_filled_level_over_the_valence_edge": 0.0, "lowest_empty_level_over_the_conduction_edge": 0.04}}, "r²SCAN_structure": {"about": "The relaxed bicrystal, in Cartesian Å. One boundary lies at z = 20.35, and the other at about 0.", "cell": [[5.225, 0.0, 0.0], [0.0, 5.33, 0.0], [0.0, 0.0, 40.698]], "atoms": ["O 3.93 4.39 0.26", "O 3.91 1.72 0.26", "Zr 2.40 3.08 1.14", "Zr 0.22 0.42 1.14", "O 1.73 4.81 2.21", "O 0.88 2.15 2.21", "O 3.49 3.04 2.89", "O 4.35 0.38 2.89", "Zr 5.01 2.15 3.95", "Zr 2.83 4.81 3.95", "O 1.34 0.77 4.84", "O 1.27 3.43 4.84", "O 3.96 3.58 5.35", "O 3.88 0.92 5.35", "Zr 0.22 4.87 6.23", "Zr 2.39 2.20 6.23", "O 0.87 1.31 7.28", "O 1.74 3.97 7.28", "O 3.48 2.20 7.98", "O 4.35 4.86 7.98", "Zr 2.83 3.97 9.04", "Zr 5.01 1.31 9.04", "O 1.27 2.59 9.92", "O 1.34 5.26 9.92", "O 3.96 2.74 10.43", "O 3.88 0.08 10.43", "Zr 2.39 1.36 11.31", "Zr 0.22 4.02 11.31", "O 1.74 3.13 12.37", "O 0.87 0.47 12.37", "O 4.35 4.02 13.07", "O 3.48 1.36 13.07", "Zr 5.00 0.46 14.12", "Zr 2.83 3.13 14.12", "O 1.27 1.75 15.00", "O 1.34 4.41 15.00", "O 3.88 4.56 15.51", "O 3.96 1.90 15.51", "Zr 0.22 3.18 16.40", "Zr 2.39 0.52 16.40", "O 1.74 2.29 17.46", "O 0.88 4.95 17.46", "O 3.50 0.52 18.14", "O 4.34 3.18 18.14", "Zr 2.83 2.25 19.21", "Zr 5.01 4.91 19.21", "O 1.30 0.94 20.09", "O 1.32 3.61 20.09", "O 3.91 0.94 20.61", "O 3.93 3.61 20.61", "Zr 2.40 4.91 21.49", "Zr 0.22 2.25 21.49", "O 1.73 3.18 22.56", "O 0.88 0.52 22.56", "O 3.49 4.95 23.24", "O 4.35 2.29 23.24", "Zr 2.83 3.18 24.30", "Zr 5.01 0.52 24.30", "O 1.34 1.90 25.19", "O 1.27 4.56 25.19", "O 3.96 4.41 25.69", "O 3.88 1.75 25.69", "Zr 2.39 0.46 26.58", "Zr 0.22 3.13 26.58", "O 0.87 1.36 27.63", "O 1.74 4.02 27.63", "O 4.35 3.13 28.33", "O 3.48 0.47 28.33", "Zr 5.01 1.36 29.39", "Zr 2.83 4.02 29.39", "O 1.34 2.74 30.27", "O 1.27 0.08 30.27", "O 3.88 2.59 30.78", "O 3.96 5.26 30.78", "Zr 0.22 3.97 31.66", "Zr 2.39 1.31 31.66", "O 0.87 2.20 32.71", "O 1.74 4.86 32.71", "O 4.35 3.97 33.42", "O 3.48 1.31 33.42", "Zr 2.83 4.87 34.47", "Zr 5.00 2.20 34.47", "O 1.27 0.92 35.35", "O 1.34 3.58 35.35", "O 3.88 3.43 35.86", "O 3.96 0.77 35.86", "Zr 2.39 2.15 36.75", "Zr 0.22 4.81 36.75", "O 1.74 0.38 37.81", "O 0.88 3.04 37.81", "O 3.50 2.15 38.49", "O 4.34 4.81 38.49", "Zr 2.83 0.42 39.56", "Zr 5.01 3.08 39.56", "O 1.32 4.39 40.44", "O 1.30 1.72 40.44"]}, "notes_on_the_results": {"doubts": ["On average its cut runs about 3 Å to one side of the boundary's plane, so one face may keep most or all of the boundary."]}, "run_times": ["search for the boundary's low forms, on the learned potential NEP89 (in LAMMPS) and the learned potential PET-MAD, 5 runs: 1,221 to 1,679 s each on 16 vCPUs (AMD EPYC, Intel Xeon).", "r²SCAN relaxation of the bulk, in our DFT code (12 atoms): 24 s on 16 vCPUs (AMD EPYC).", "r²SCAN relaxation of one form of the boundary, with single points of it and of the perfect crystal, in our DFT code (96 atoms): 67 s on 16 vCPUs (AMD EPYC).", "choice of the supercell (384 atoms): 1 s on 16 vCPUs (Intel Xeon).", "r²SCAN relaxation of the boundary's supercell, in our DFT code, 2 runs (384 atoms): 44 to 88 s each on 32 vCPUs (AMD EPYC).", "search for the weakest cut, on the learned potential PET-MAD (96 atoms): 114 s on 16 vCPUs (AMD EPYC).", "r²SCAN relaxation and single point of the cleaved cell, in our DFT code (96 atoms): 254 s on 16 vCPUs (AMD EPYC).", "r²SCAN single points of the bicrystal and the perfect crystal, in our DFT code (96 atoms): 170 s on 16 vCPUs (AMD EPYC).", "HSE06 relaxation of the bulk, in our DFT code (12 atoms): 101 s on 16 vCPUs (AMD EPYC).", "HSE06 single points of the bicrystal and the perfect crystal, in our DFT code (96 atoms): 64 s on one H200.", "HSE06 single point of the cleaved cell, in our DFT code (96 atoms): 56 s on one H200.", "PBEsol relaxation of the bulk, in our DFT code (12 atoms): 20 s on 16 vCPUs (AMD EPYC).", "PBEsol single points of the bicrystal and the perfect crystal, in our DFT code (96 atoms): 79 s on 16 vCPUs (AMD EPYC).", "PBEsol single point of the cleaved cell, in our DFT code (96 atoms): 134 s on 16 vCPUs (Intel Xeon)."]}